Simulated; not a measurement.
{"material": "Ta₂C on AlN(10-10)", "family": "contacts to nitride semiconductors", "design": {"semiconductor": "AlN", "face": "(10-10)", "contact": "Ta2C"}, "name": "Ta₂C on AlN(10-10)", "semiconductor": "AlN", "semiconductor_face": "(10-10)", "contact": "Ta2C", "contact_structure": "relaxed from COD 8101059", "contact_space_group": "P-3m1", "spin": "none, so any magnetic order is left out", "terminating_element": null, "segregated_element": null, "method": "Periodic cells of alternating semiconductor and contact, each with two interfaces and its own orientation of the contact, which takes the strain. The learned potential PET-MAD chose each cell's endings and arrangement. Our DFT code then relaxed all but the semiconductor's middle in r²SCAN (PAW, 480 eV). A barrier joins r²SCAN's Fermi level to the bulk's HSE06 band edges through the electrostatic potential in that middle, with spin–orbit coupling in the valence edge. It and the interface energy are means of the cell's two interfaces. The interface energy is against the bulk semiconductor and the strained contact, whose strain energy is the learned potential's, at the chemical potentials given, which are in the middle of any range that is left free, and against the pure element for any added atoms. That with no reservoir has each cell at the potentials that favour it least, of those that the two crystals allow. A relaxation has settled once its forces are under 0.12 eV/Å and the next step promises under 0.03 eV, or once they are under 0.35 eV/Å and two steps have gained under 0.03 eV.", "check_against_measurements": {"summary": "This method failed its comparison with measurements on such contacts. Against published electron barriers of 13 contacts on GaN and AlN, it was 1.16 eV off (root mean square), though studies of n-type and p-type layers differ by more than that among themselves. Within one study, the difference between two contacts was 1.00 eV off, which is worse than the 0.42 eV of predicting none. AlGaN₂, BN, most compounds and interface energies are unchecked. That comparison came before the search was made to favour stoichiometric faces, and a rerun of most of its cases was still worse than predicting none. The calculated gaps of GaN and AlN are 3.15 and 5.61 eV, against a measured 3.43 (Liu et al., MRS Proceedings) and 6.02 (Physical Review B 82, 075208, 2010). So these values are this method's, and aren't known to be a real contact's.", "properties": {}}, "notes": ["with one cell, the barrier is that of the arrangement found, and another search could give a different one", "every interface is clean and at 0 K; the search lets the outer 3 to 4 Å of each crystal mix, which for a reactive metal can take up most or all of the contact, as that may be only 11 Å thick", "the search is short and can miss the lowest arrangement, and the barriers have no image lowering or band bending", "the k-mesh is shifted to leave out the zone's centre, so states at a band's very edge aren't sampled; a negative barrier means that the Fermi level lies in the band, and its size is rough", "VASP supplied the band edges' small steps from the k-mesh to the true extrema, and the spin–orbit shift", "in choosing the cells, any more or less N than a stoichiometric face has was priced at whichever end of the semiconductor's range of chemical potentials favours it least"], "electron_barrier_eV": 2.63, "hole_barrier_eV": 2.98, "hse06_band_gap_eV": 5.61, "interface_energy_J_per_m2": 2.14, "interface_energy_with_no_reservoir_J_per_m2": 2.71, "values_are": "means over the cells", "cells_without_a_result": 0, "barrier_standard_error_eV": 0.27, "barrier_standard_error_is": "from the 0.27 eV by which such a contact's cells usually scatter", "chemical_potentials_against_the_elements_eV": {"Al": -1.63, "N": -1.63, "Ta": -0.55, "C": -1.1}, "cells": [{"contact_face": "(10-10)", "contact_strains_percent": [0.6, -0.1], "area_angstrom2": 30.9, "formula": "C8Al36N36Ta20", "electron_barrier_eV": 2.63, "hole_barrier_eV": 2.98, "interface_energy_J_per_m2": 2.14, "k_mesh": [6, 6, 1], "largest_force_eV_per_angstrom": 0.075, "relaxation_settled": true, "thickest_mixed_layer_angstrom": 0.0, "contact_atoms": 28, "contact_atoms_over_3.6_angstrom_from_the_semiconductors": 20, "structure_from_the_learned_potential": {"lattice_angstrom": [[3.106, 4.974, 0.0], [-3.106, 4.974, 0.0], [-0.004, -0.129, 37.919]], "species": ["Ta", "Ta", "C", "C", "Ta", "Ta", "Ta", "Ta", "Al", "Al", "N", "N", "N", "N", "Al", "Al", "Al", "Al", "N", "N", "N", "N", "Al", "Al", "Al", "N", "Al", "N", "Al", "N", "Al", "N", "Al", "N", "Al", "N", "Al", "N", "Al", "N", "Al", "N", "Al", "N", "Al", "N", "Al", "N", "Al", "N", "Al", "N", "Al", "N", "Al", "N", "Al", "N", "Al", "N", "Al", "N", "Al", "N", "Al", "Al", "N", "N", "N", "N", "Al", "Al", "Al", "Al", "N", "N", "N", "N", "Al", "Al", "Ta", "Ta", "Ta", "Ta", "C", "C", "Ta", "Ta", "Ta", "Ta", "C", "C", "Ta", "Ta", "Ta", "Ta", "C", "C", "Ta", "Ta"], "cartesian_positions_angstrom": [[-1.554, 2.939, -15.837], [1.552, 2.939, -15.837], [-0.001, 9.171, -14.932], [-0.001, 4.198, -14.932], [1.552, 5.44, -14.007], [-1.554, 5.44, -14.007], [-0.002, 7.857, -13.184], [-0.002, 2.883, -13.184], [-0.001, 0.086, -11.283], [-0.001, 5.06, -11.283], [-0.001, 8.094, -11.181], [-0.001, 3.121, -11.181], [1.552, 5.59, -10.331], [-1.554, 5.59, -10.331], [1.552, 7.479, -10.297], [-1.554, 7.479, -10.297], [1.552, 4.982, -8.512], [-1.554, 4.982, -8.512], [-1.554, 3.086, -8.524], [1.552, 3.086, -8.524], [-0.001, 0.6, -7.63], [-0.001, 5.573, -7.63], [-0.001, 2.496, -7.613], [-0.001, 7.47, -7.613], [0.0, 4.987, -5.822], [-0.0, 3.088, -5.835], [0.0, 0.014, -5.822], [-0.0, 8.062, -5.835], [-1.553, 2.501, -4.931], [1.553, 5.576, -4.931], [1.553, 2.501, -4.931], [-1.553, 5.576, -4.931], [1.553, 4.988, -3.138], [1.553, 3.089, -3.138], [-1.553, 4.988, -3.138], [-1.553, 3.089, -3.138], [0.0, 2.501, -2.242], [0.0, 0.602, -2.242], [0.0, 7.475, -2.242], [0.0, 5.576, -2.242], [0.0, 0.014, -0.448], [0.0, 8.062, -0.448], [0.0, 4.988, -0.448], [0.0, 3.089, -0.448], [1.553, 2.501, 0.448], [-1.553, 5.576, 0.448], [-1.553, 2.501, 0.448], [1.553, 5.576, 0.448], [-1.553, 4.988, 2.242], [-1.553, 3.089, 2.242], [1.553, 4.988, 2.242], [1.553, 3.089, 2.242], [0.0, 7.475, 3.138], [0.0, 5.576, 3.138], [0.0, 2.501, 3.138], [0.0, 0.602, 3.138], [0.0, 4.988, 4.931], [0.0, 3.089, 4.931], [0.0, 0.014, 4.931], [0.0, 8.062, 4.931], [-1.553, 2.502, 5.822], [1.553, 5.576, 5.835], [1.553, 2.502, 5.822], [-1.553, 5.576, 5.835], [-1.552, 4.984, 7.611], [1.554, 4.984, 7.611], [1.554, 3.087, 7.632], [-1.552, 3.087, 7.632], [0.0, 5.573, 8.523], [0.0, 0.599, 8.523], [0.002, 7.469, 8.512], [0.002, 2.495, 8.512], [0.001, 4.987, 10.292], [0.001, 9.96, 10.292], [0.003, 8.075, 10.335], [0.003, 3.101, 10.336], [-1.553, 5.593, 11.178], [1.553, 5.593, 11.178], [-1.55, 2.559, 11.278], [1.556, 2.559, 11.278], [-1.556, 5.448, 13.185], [1.55, 5.448, 13.185], [-0.002, 7.845, 14.012], [-0.002, 2.872, 14.012], [-1.555, 4.109, 14.926], [1.551, 4.109, 14.926], [-0.004, 0.39, 15.84], [-0.004, 5.364, 15.84], [1.55, 2.839, 16.696], [-1.556, 2.839, 16.696], [-0.003, 9.061, 17.616], [-0.003, 4.087, 17.616], [-1.559, 5.355, 18.517], [1.547, 5.355, 18.517], [-0.004, 2.82, 19.402], [-0.004, 7.794, 19.402], [1.548, 4.087, 20.303], [-1.558, 4.087, 20.303], [-0.007, 0.362, 21.223], [-0.007, 5.336, 21.223]]}, "structure_relaxed_in_r2scan": {"lattice_angstrom": [[3.106, 4.974, 0.0], [-3.106, 4.974, 0.0], [-0.001, 0.04, 37.941]], "species": ["Ta", "Ta", "C", "C", "Ta", "Ta", "Ta", "Ta", "Al", "Al", "N", "N", "N", "N", "Al", "Al", "Al", "Al", "N", "N", "N", "N", "Al", "Al", "Al", "N", "Al", "N", "Al", "N", "Al", "N", "Al", "N", "Al", "N", "Al", "N", "Al", "N", "Al", "N", "Al", "N", "Al", "N", "Al", "N", "Al", "N", "Al", "N", "Al", "N", "Al", "N", "Al", "N", "Al", "N", "Al", "N", "Al", "N", "Al", "Al", "N", "N", "N", "N", "Al", "Al", "Al", "Al", "N", "N", "N", "N", "Al", "Al", "Ta", "Ta", "Ta", "Ta", "C", "C", "Ta", "Ta", "Ta", "Ta", "C", "C", "Ta", "Ta", "Ta", "Ta", "C", "C", "Ta", "Ta"], "cartesian_positions_angstrom": [[-1.554, 2.882, -15.808], [1.552, 2.882, -15.808], [-0.0, 9.135, -14.926], [-0.0, 4.162, -14.926], [1.552, 5.423, -14.034], [-1.554, 5.423, -14.034], [-0.0, 7.847, -13.134], [-0.0, 2.874, -13.134], [-0.0, 0.115, -11.309], [-0.0, 5.088, -11.309], [-0.0, 8.12, -11.142], [-0.0, 3.147, -11.142], [1.553, 5.605, -10.322], [-1.553, 5.605, -10.322], [1.553, 7.486, -10.295], [-1.553, 7.486, -10.295], [1.553, 4.992, -8.534], [-1.553, 4.992, -8.534], [-1.553, 3.095, -8.508], [1.553, 3.095, -8.508], [-0.0, 0.605, -7.627], [-0.0, 5.578, -7.627], [-0.0, 2.503, -7.618], [-0.0, 7.477, -7.618], [-0.0, 4.989, -5.833], [-0.0, 3.09, -5.825], [-0.0, 0.016, -5.833], [-0.0, 8.063, -5.825], [-1.553, 2.501, -4.931], [1.553, 5.576, -4.931], [1.553, 2.501, -4.931], [-1.553, 5.576, -4.931], [1.553, 4.988, -3.138], [1.553, 3.089, -3.138], [-1.553, 4.988, -3.138], [-1.553, 3.089, -3.138], [0.0, 2.501, -2.242], [0.0, 0.602, -2.242], [0.0, 7.475, -2.242], [0.0, 5.576, -2.242], [0.0, 0.014, -0.448], [0.0, 8.062, -0.448], [0.0, 4.988, -0.448], [0.0, 3.089, -0.448], [1.553, 2.501, 0.448], [-1.553, 5.576, 0.448], [-1.553, 2.501, 0.448], [1.553, 5.576, 0.448], [-1.553, 4.988, 2.242], [-1.553, 3.089, 2.242], [1.553, 4.988, 2.242], [1.553, 3.089, 2.242], [0.0, 7.475, 3.138], [0.0, 5.576, 3.138], [0.0, 2.501, 3.138], [0.0, 0.602, 3.138], [0.0, 4.988, 4.931], [0.0, 3.089, 4.931], [0.0, 0.014, 4.931], [0.0, 8.062, 4.931], [-1.553, 2.499, 5.833], [1.553, 5.574, 5.825], [1.553, 2.499, 5.833], [-1.553, 5.574, 5.825], [-1.553, 4.98, 7.617], [1.553, 4.98, 7.617], [1.553, 3.081, 7.629], [-1.553, 3.081, 7.629], [-0.0, 5.568, 8.507], [-0.0, 0.594, 8.507], [-0.0, 7.464, 8.533], [-0.0, 2.49, 8.533], [-0.001, 4.973, 10.291], [-0.001, 9.947, 10.291], [-0.001, 8.068, 10.325], [-0.001, 3.094, 10.325], [-1.554, 5.593, 11.141], [1.552, 5.593, 11.141], [-1.554, 2.574, 11.31], [1.552, 2.574, 11.31], [-1.554, 5.396, 13.139], [1.552, 5.396, 13.139], [-0.001, 7.836, 14.05], [-0.001, 2.863, 14.051], [-1.554, 4.101, 14.942], [1.552, 4.101, 14.942], [-0.002, 0.413, 15.82], [-0.002, 5.387, 15.82], [1.552, 2.878, 16.752], [-1.554, 2.878, 16.752], [-0.002, 9.118, 17.625], [-0.002, 4.145, 17.625], [-1.554, 5.408, 18.514], [1.551, 5.408, 18.514], [-0.002, 2.895, 19.439], [-0.002, 7.868, 19.439], [1.551, 4.16, 20.328], [-1.555, 4.16, 20.328], [-0.002, 0.451, 21.203], [-0.002, 5.425, 21.203]]}}], "notes_on_the_results": {"notes": ["the search could add or remove atoms at the chemical potentials given, as if from a reservoir, and the interface energy includes what that gained; had the two crystals been their only source, with pure elements left over, the same cells would give 2.71 J/m², or less if those elements reacted in turn"]}, "run_times": ["structure search with the learned potential PET-MAD (100 atoms): 377 s on 16 vCPUs (AMD EPYC).", "r²SCAN relaxation in our DFT code (100 atoms): 147 s on 16 vCPUs (AMD EPYC).", "r²SCAN single point in our DFT code (100 atoms): 353 s on 16 vCPUs (Intel Xeon)."]}